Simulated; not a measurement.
{"property": "binding energies and charge levels of a defect pair", "host": "bulk 2H-MoS₂", "formula": "MoS2", "space_group": "P6_3/mmc", "defect": "Ta on a site of Mo next to a vacancy of S", "symbol": "Ta_Mo–v_S", "method": "The defects' values and the gaps are calculated by DFT, and not measured. The main ones are the hybrid HSE06's, with r²SCAN's beside them where those were obtained. The program is the DFT code (and for some runs version 0.2.0), a plane-wave PAW code, at 420 eV, with one mean-value k-point in each supercell. In every functional the cell is held at the measured lattice, and the host's sites and the distances between them are r²SCAN's. At each charge r²SCAN relaxed many starts in the small cell (sites, bonds made or broken, spins and random moves), and the best of those in the main cell. HSE06 then relaxed the best few at the charges that might be stable, with further starts where a carrier might settle on one atom. Charged cells have Kumagai and Oba's correction (Phys. Rev. B 89, 195205), by our own code, with the static permittivity. Band edges are the perfect crystal's in the same functional, a hybrid's from a coarse mesh plus r²SCAN's change to a fine one, and they aren't shifted to the measured gap. As a check of the size, r²SCAN's lowest structures were relaxed again in the large cell. There is no spin–orbit coupling, dispersion term or vibrational energy. Each run's spin is collinear and fixed. Open shells with no net spin were tried only on dangling bonds in a covalent crystal, or where some moments had turned over by themselves. Holes on separate anions were mostly tried only with parallel spins, so their net spin is undecided.", "known_error": "Against 60 measured levels of pairs, most of them in Si and none a deep one in an oxide, this method's HSE06 missed by 0.09 eV on average and by at most 0.42, so close levels or spins may be in the wrong order, and 14 of the 60 came out metastable or at or beyond a band's edge. Against 18 measured binding energies HSE06 missed by 0.21 eV on average and by at most 0.74, nearly always binding too strongly. Other functionals' values weren't checked against measurements. Levels in wide-gap oxides and nitrides are probably less sure, since they move with the share of exact exchange. The large cell moved about 95% of r²SCAN's levels and bindings by 0.09 eV or less, though it tends to move a layered host's further. Searching 61 defects again, with three times the random moves, found a lower state in HSE06 for 5 of them, by 0.2 to 0.5 eV, and at 7 of 183 stable charges.", "definitions": "The two parts are nearest neighbours of their kinds of site, and an interstitial lies beside its partner or on an atom beside it. A binding energy is the separate parts' energy less the pair's, so it's positive where they attract. At a fixed charge the parts share it in the cheapest way that their counted states allow, which may leave a hole (h⁺) or an electron (e⁻) to the crystal. At a given Fermi level each has its own stable charge, and electrons come and go at that level. A neutral defect is the lowest of its neutral state and its charged ones with their carriers given to the crystal, at the band's edge or self-trapped. Each charge has the lowest sites, shape and spin that were found for it, so a level may join states on unlike sites. Levels are thermodynamic. Stable charges, structures and unlabelled values are HSE06's. A level at or just beyond an edge is of a localised state, and may lie inside the real gap, above all where HSE06's is too narrow. Another functional's values are for the same charges, from its own valence band, and may lie outside its own gap. They're left out where no such state was obtained in it, or its lowest isn't counted. A state isn't counted if a carrier has over 30% of its weight spread on the far half of the atoms, so shallow, hydrogen-like levels are missing, and such a donor or acceptor shows as charged across the gap. Nor is one in which the host breaks down at an extreme charge, by joining its anions with more holes than the parts bring or by further atoms leaving their sites, though most that have a milder charge's shape do count, as do most pairs with v_O at +2. Such states weren't searched in full. A state's energy is its cell's less the perfect cell's, with its electrons exchanged at the valence band's top and no reservoir for its atoms. Its nearest atoms are in Å from its middle. An atom's moment is the spin in its share of the cell, which can be a neighbour's dangling bond's. A small v is a vacancy.", "notes_with_values_in_HSE06_unless_they_name_another_method": ["Some of these results are doubtful; see the notes after them."], "band_gap_eV": {"HSE06": 1.44, "r2SCAN": 1.0}, "binding_energies": {"at_fixed_charge": [{"reaction": "Ta_Mo(-1) + v_S(0) → Ta_Mo–v_S(-1)", "binding_eV": {"HSE06": 0.05, "r2SCAN": 0.03, "r2SCAN_in_the_large_cell": 0.02}}, {"reaction": "Ta_Mo(-1) + v_S(-1) → Ta_Mo–v_S(-2)", "binding_eV": {"HSE06": -0.51, "r2SCAN": -0.49, "r2SCAN_in_the_large_cell": -0.46}}], "by_fermi_level_in_HSE06": [{"fermi_level": "the valence band's top", "reaction": "Ta_Mo(-1) + v_S(0) → Ta_Mo–v_S(-1)", "binding_eV": {"HSE06": 0.05}}, {"fermi_level": "mid-gap", "reaction": "Ta_Mo(-1) + v_S(0) → Ta_Mo–v_S(-1)", "binding_eV": {"HSE06": 0.05}}, {"fermi_level": "the conduction band's bottom", "reaction": "Ta_Mo(-1) + v_S(-2) → Ta_Mo–v_S(-2) + e⁻", "binding_eV": {"HSE06": -0.54}}], "between_neutral_defects_in_HSE06": {"binding_eV": {"HSE06": 0.05}, "with_their_carriers_in_the_crystal": ["Ta_Mo–v_S(-1)", "Ta_Mo(-1)"]}, "further_apart_in_r2SCAN": {"charge": -1, "about": "Some pairings beyond nearest neighbours, on the nearest pair's kinds of site, each relaxed once at its spin, with no search. A negative energy means that it's bound more strongly.", "pairings": [{"sites_apart_Å": 3.98, "energy_above_the_nearest_pair_eV": {"r2SCAN": -0.01}}, {"sites_apart_Å": 4.61, "energy_above_the_nearest_pair_eV": {"r2SCAN": 0.03}}, {"sites_apart_Å": 5.08, "energy_above_the_nearest_pair_eV": {"r2SCAN": 0.03}}, {"sites_apart_Å": 5.08, "energy_above_the_nearest_pair_eV": {"r2SCAN": 0.04}}]}}, "stable_charges_in_HSE06": [-1, -2], "charge_transition_levels": [{"transition": "(-1/-2)", "above_valence_band_eV": {"HSE06": 1.35, "r2SCAN": 1.14, "r2SCAN_in_the_large_cell": 1.08}, "below_conduction_band_in_HSE06_eV": 0.09}], "levels_at_or_just_beyond_an_edge_in_HSE06": [{"transition": "(0/-1)", "above_valence_band_eV": {"HSE06": -0.01}, "below_conduction_band_in_HSE06_eV": 1.44}], "parts_alone": {"Ta_Mo": {"stable_charges_in_HSE06": [-1], "charge_transition_levels": []}, "v_S": {"stable_charges_in_HSE06": [0, -1, -2], "charge_transition_levels": [{"transition": "(0/-1)", "above_valence_band_eV": {"HSE06": 0.78, "r2SCAN": 0.63, "r2SCAN_in_the_large_cell": 0.61}, "below_conduction_band_in_HSE06_eV": 0.66}, {"transition": "(-1/-2)", "above_valence_band_eV": {"HSE06": 1.41, "r2SCAN": 1.2, "r2SCAN_in_the_large_cell": 1.13}, "below_conduction_band_in_HSE06_eV": 0.02}]}}, "states": [{"method": "HSE06", "charge": 0, "stable_for_fermi_levels_eV": null, "net_spin_μB": 1, "structure": "One Ta lies on a 6-fold site of Mo, with 5 S at 2.39 to 2.41 Å. A 3-fold site of S is empty, 2.46 Å from the Ta. Its largest moments, in μB, are 0.30 on Mo, 0.29 on Mo and 0.17 on Ta.", "energy_eV": {"HSE06": -4069.989}, "of_which_Kumagai_Oba_correction_eV": 0}, {"method": "HSE06", "charge": -1, "stable_for_fermi_levels_eV": [0.0, 1.35], "net_spin_μB": 0, "structure": "One Ta lies on a 6-fold site of Mo, with 5 S at 2.40 to 2.43 Å and 2 Mo at 3.09 Å. A 3-fold site of S is empty, 2.38 Å from the Ta.", "energy_eV": {"HSE06": -4069.995}, "of_which_Kumagai_Oba_correction_eV": 0.222, "nearest_atoms": ["Ta 0.77 0.44 -0.80", "Mo -0.79 -2.23 -0.81", "S -0.80 -0.46 -2.38", "Mo -2.32 0.44 -0.80", "S 2.42 -0.44 -2.32", "S 0.83 2.32 -2.32", "S 0.78 2.28 0.79", "S 2.36 -0.46 0.79", "S 0.77 -3.11 0.76", "S -2.32 2.23 0.77", "S -2.33 -3.12 0.77", "S -3.86 -0.46 0.77", "Mo 2.38 -2.28 -0.77", "Mo -0.79 3.20 -0.76", "Mo 2.40 3.22 -0.73", "Mo 3.99 0.47 -0.74"], "next_state_found": {"method": "HSE06", "higher_by_eV": {"HSE06": 0.54}, "net_spin_μB": 2, "structure": "One Ta lies on a 6-fold site of Mo, with 5 S at 2.38 to 2.42 Å. A 3-fold site of S is empty, 2.43 Å from the Ta. Its largest moments, in μB, are 0.87 on Mo, 0.87 on Mo and 0.16 on Ta."}}, {"method": "HSE06", "charge": -2, "stable_for_fermi_levels_eV": [1.35, 1.44], "net_spin_μB": 1, "structure": "One Ta lies on a 6-fold site of Mo, with 5 S at 2.40 to 2.43 Å and 2 Mo at 3.08 Å. A 3-fold site of S is empty, 2.34 Å from the Ta. Its largest moments, in μB, are 0.58 on Mo and 0.57 on Mo.", "energy_eV": {"HSE06": -4068.649}, "of_which_Kumagai_Oba_correction_eV": 0.717, "nearest_atoms": ["Ta 0.75 0.44 0.79", "S -0.80 -0.46 2.39", "S 2.42 -0.43 2.31", "S 0.84 2.32 2.31", "S 0.79 2.28 -0.79", "S 2.37 -0.46 -0.79", "Mo -0.72 -2.27 0.85", "Mo -2.33 0.52 0.85", "S -2.29 -3.11 -0.74", "S -3.84 -0.42 -0.75", "S 0.81 -3.12 -0.76", "S -2.30 2.26 -0.76", "Mo 2.41 -2.28 0.77", "Mo -0.77 3.23 0.77", "Mo 2.42 3.23 0.74", "Mo 4.00 0.48 0.74"]}, {"method": "HSE06", "charge": -3, "stable_for_fermi_levels_eV": null, "net_spin_μB": 0, "structure": "One Ta lies on a 6-fold site of Mo, with 5 S at 2.39 to 2.44 Å and 2 Mo at 3.02 to 3.04 Å. A 3-fold site of S is empty, 2.28 Å from the Ta.", "energy_eV": {"HSE06": -4066.472}, "of_which_Kumagai_Oba_correction_eV": 1.424}], "search": {"charges_tried": [-3, -2, -1, 0, 1], "r2SCAN_relaxations_in_the_small_cell": 209, "r2SCAN_relaxations_in_the_main_cell": 7, "HSE06_relaxations": 5}, "host_crystal": {"lattice": "measured (Physical Review B 65, 0921051, 2002), with the atoms relaxed in r²SCAN", "primitive_cell_Å": ["3.1690 0.0000 0.0000", "-1.5845 2.7444 0.0000", "0.0000 0.0000 12.3240"], "atoms_Å": ["Mo 0.0000 1.8296 3.0810", "Mo 1.5845 0.9148 9.2430", "S 0.0000 1.8296 7.6898", "S 1.5845 0.9148 4.6342", "S 1.5845 0.9148 1.5278", "S 0.0000 1.8296 10.7962"], "static_permittivity_in_r2SCAN_xx_yy_zz": [14.9, 14.9, 6.0], "supercells": {"small": {"atoms": 72, "nearest_image_Å": 11}, "main": {"atoms": 120, "nearest_image_Å": 12.7, "matrix": [[4, 0, 0], [0, -1, -1], [3, 5, 0]], "k_point": [0.23, 0.27, 0.25]}, "large": {"atoms": 240, "nearest_image_Å": 17.6}}}, "notes_on_the_results": {"notes_with_values_in_HSE06_unless_they_name_another_method": ["Ta_Mo(0) has a state whose carrier is too diffuse for this cell (32% of it is on the far half of the atoms), which isn't counted. As the cell gives it, it would be stable by up to 0.09 eV, so a level near that band may be missing."]}, "run_times": ["search of many r²SCAN relaxations, four at a time, in the small cell, 10 runs (71 to 72 atoms): 702 to 1,608 s each on 16 vCPUs (AMD EPYC).", "r²SCAN relaxation, in the main cell, 14 runs: 58 to 189 s each on 8 vCPUs (AMD EPYC, Intel Xeon).", "HSE06 band edges, in the primitive cell (6 atoms): 14 s on 32 vCPUs (AMD EPYC).", "r²SCAN band edges, in the primitive cell, 2 runs (6 atoms): 10 s each on 32 vCPUs (AMD EPYC).", "HSE06 relaxation, in the main cell, 6 runs: 6 to 15 s each on one H100.", "r²SCAN relaxation, in the large cell: 50 s on 32 vCPUs (AMD EPYC).", "r²SCAN relaxation, in the large cell, 2 runs: 6 to 9 s each on one H100."]}